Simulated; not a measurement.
{"material": "amorphous Si₇₆H₂₄ at 2.240 g/cm³", "family": "covalent amorphous films", "design": {"base": "Si", "second": "H", "second_percent": 24, "third": null, "third_percent": 0, "fourth": null, "fourth_percent": 0, "packing": 101}, "nominal_atomic_percent": {"H": 24.0, "Si": 76.0}, "method": "One cell of this glass, which learned potentials quenched from the melt and DFT then relaxed. One cell's values scatter about the glass's. Springs hindered gas molecules from forming while it was hot, and where there is Si they also hinder any O from bonding to C or H. The density is an input. So fast a quench leaves far more dangling bonds than a real film has, and the composition may really crystallise or unmix. VASP then calculated the cells in r²SCAN+rVV10 at one k-point, without spin. A cell counts as relaxed if no force is over 0.15 eV/Å. A learned potential proposes how the ions follow a strain or a field, and directions in which it slides are pinned. That can leave one cell's modulus a fifth too high. The moduli are Voigt's averages, an upper bound. Neighbours are counted within 0.4 Å of the sum of their covalent radii but not across four-membered rings, and their means are over the atoms other than hydrogen. The mean bond length averages each kind of bond's median, and leaves out bonds to hydrogen. The formation energy is from the elements' crystals and molecules, whose runs had their own cutoff and k-meshes, with no correction. The electrons' responses are plain r²SCAN's. The spectrum is of independent electrons on a finer mesh, with the empty bands raised by HSE06's shift. The index is at 633 nm, from ε∞ in a finite field, with that spectrum's dispersion. A defect's absorption can pull a cell's index below √ε∞.", "check_against_measurements": {"summary": "Against measurements on deposited films, at their measured densities, this method's mean error, and its root-mean-square error in a change, were: Young's modulus 15% high and 31% (9 cases, and 4 with no value); index 31% high and 76% (10 cases, and 7 with no value); dielectric constant κ 4% low and 23% (13 cases, and 1 with no value). Over amorphous materials of all sorts, they were 1% high and 2% for 50 bond lengths, and 1% high and 13% for 53 coordination numbers. The index did no better than predicting no change. No formation energy or thermal conductivity was compared.", "properties": {"Young's modulus": {"bar": "missed, with an error in a change of 31%, against a bar of 22% and 143% for predicting no change", "least_change_taken_as_resolved": "37%"}, "dielectric constant κ": {"bar": "missed, with an error in a change of 23%, against a bar of 15% and 40% for predicting no change", "least_change_taken_as_resolved": "27%"}, "mean bond length": {"bar": "missed, with an error in a change of 2.7% among films, against a bar of 2% and 22% for predicting no change", "least_change_taken_as_resolved": "4%"}, "mean coordination number": {"bar": "missed, with an error in a change of 13% (15% among films), against a bar of 10% and 69% for predicting no change", "least_change_taken_as_resolved": "17%"}}, "failed": {"refractive index": "an error in a change of 76%, against a bar of 3.5% and 18% for predicting no change"}}, "atoms_in_the_cell": {"H": 28, "Si": 89}, "density_g_per_cm3": 2.24, "youngs_modulus_gpa": 85.678, "mean_coordination": 4.0, "mean_bond_length_angstrom": 2.322, "formation_energy_ev_per_atom": 0.244, "pressure_gpa": 4.86, "bulk_modulus_gpa": 69.562, "shear_modulus_gpa": 33.087, "hse06_gap_between_levels_at_gamma_ev": 0.299, "failures": ["It gave no response to a field. Its gap in r²SCAN is under 0.25 eV, which is too narrow for a finite field."], "structure_from_the_learned_potential": {"cubic_cell_side_angstrom": 12.329, "positions_angstrom": {"H": [[4.374, 3.144, 7.934], [1.316, 10.377, 0.907], [6.498, 5.719, 11.248], [4.057, 6.527, 5.795], [2.247, 1.396, 5.07], [2.96, 9.518, 8.314], [2.554, 2.752, 8.706], [3.124, 5.418, 4.012], [5.94, 5.27, 9.34], [3.619, 1.375, 6.946], [9.457, 12.275, 10.628], [0.938, 7.184, 9.298], [1.21, 9.213, 7.488], [0.493, 5.409, 10.795], [2.061, 6.04, 6.61], [1.053, 2.524, 6.199], [4.499, 6.605, 9.266], [7.917, 6.771, 10.635], [3.194, 7.857, 5.753], [0.322, 3.426, 8.443], [2.388, 7.623, 10.54], [11.176, 2.74, 10.212], [3.838, 1.261, 10.228], [11.884, 7.488, 10.716], [5.285, 2.903, 10.212], [3.22, 3.714, 10.98], [3.47, 5.314, 12.32], [2.513, 11.641, 9.941]], "Si": [[12.129, 11.816, 11.125], [8.162, 4.284, 4.801], [3.327, 12.323, 7.413], [9.904, 0.04, 7.919], [7.175, 8.039, 10.403], [7.435, 9.542, 6.258], [12.3, 7.949, 4.912], [5.781, 10.898, 0.313], [0.219, 11.737, 5.731], [8.505, 11.666, 9.652], [11.636, 4.805, 5.368], [1.16, 2.278, 8.873], [5.788, 3.108, 7.476], [5.985, 4.307, 5.516], [6.39, 7.221, 3.424], [3.407, 8.078, 0.953], [7.137, 9.441, 3.912], [4.321, 11.975, 3.697], [2.817, 0.405, 10.893], [9.392, 6.381, 1.211], [7.382, 3.917, 1.381], [4.119, 9.6, 9.252], [8.603, 2.2, 5.687], [11.702, 6.657, 1.417], [9.58, 3.2, 0.778], [2.308, 4.939, 2.863], [5.865, 5.084, 0.086], [12.296, 5.067, 3.147], [6.512, 8.691, 0.19], [4.592, 3.363, 11.448], [8.014, 5.551, 2.885], [8.61, 8.523, 1.098], [7.88, 0.553, 2.562], [9.318, 9.258, 3.162], [11.251, 10.465, 2.498], [10.853, 9.102, 8.405], [5.486, 6.481, 5.435], [5.41, 7.741, 8.947], [1.066, 9.99, 11.809], [8.22, 3.422, 10.415], [10.55, 11.503, 0.443], [7.201, 1.78, 11.701], [3.21, 1.663, 3.976], [9.444, 0.65, 4.244], [10.336, 5.719, 9.453], [11.835, 8.294, 11.958], [4.268, 10.976, 5.757], [0.852, 1.56, 11.067], [9.716, 9.35, 6.388], [0.271, 8.48, 2.675], [0.605, 6.316, 6.446], [11.725, 11.277, 8.903], [3.728, 12.023, 0.525], [1.042, 0.184, 7.767], [9.473, 5.038, 11.596], [5.056, 11.675, 8.883], [2.658, 2.795, 2.044], [2.504, 9.111, 2.792], [0.986, 9.632, 6.075], [8.968, 9.399, 9.77], [6.283, 11.228, 2.625], [9.895, 9.507, 11.868], [3.018, 9.158, 5.092], [0.536, 5.187, 12.268], [11.504, 1.558, 3.719], [10.012, 7.738, 4.808], [2.469, 6.02, 0.828], [7.048, 4.459, 8.788], [0.449, 11.987, 3.423], [0.782, 2.938, 0.604], [6.253, 11.393, 6.915], [10.247, 2.219, 7.312], [10.228, 11.476, 5.806], [6.267, 2.209, 2.405], [9.003, 0.924, 0.585], [6.516, 1.306, 6.214], [9.558, 5.71, 5.865], [6.76, 7.49, 7.113], [2.507, 11.379, 2.415], [10.234, 3.4, 9.267], [6.466, 12.165, 10.683], [11.961, 2.578, 5.772], [11.42, 3.183, 2.131], [8.536, 6.039, 7.924], [12.032, 7.051, 8.493], [2.961, 8.872, 11.133], [4.513, 1.886, 0.911], [5.295, 2.405, 4.486], [5.39, 7.039, 1.335]]}}, "structure_relaxed_by_dft": {"cubic_cell_side_angstrom": 12.329, "positions_angstrom": {"H": [[4.363, 3.175, 7.85], [1.317, 10.365, 0.924], [6.555, 5.75, 11.252], [4.075, 6.466, 5.875], [2.212, 1.418, 5.072], [2.941, 9.49, 8.295], [2.566, 2.776, 8.7], [3.147, 5.485, 3.992], [5.941, 5.275, 9.303], [3.6, 1.388, 6.926], [9.422, 12.279, 10.666], [0.993, 7.206, 9.297], [1.213, 9.196, 7.471], [0.532, 5.37, 10.753], [2.111, 6.053, 6.582], [1.069, 2.535, 6.207], [4.499, 6.579, 9.328], [7.923, 6.771, 10.593], [3.326, 7.869, 5.71], [0.315, 3.476, 8.458], [2.409, 7.602, 10.538], [11.155, 2.685, 10.204], [3.837, 1.237, 10.202], [11.849, 7.501, 10.714], [5.279, 2.861, 10.171], [3.217, 3.735, 10.939], [3.495, 5.315, 12.309], [2.464, 11.627, 9.952]], "Si": [[12.127, 11.831, 11.114], [8.235, 4.287, 4.807], [3.31, 0.015, 7.427], [9.87, 0.031, 7.918], [7.162, 8.042, 10.418], [7.426, 9.534, 6.281], [12.292, 7.941, 4.907], [5.756, 10.903, 0.333], [0.228, 11.719, 5.723], [8.483, 11.666, 9.655], [11.658, 4.809, 5.395], [1.16, 2.322, 8.886], [5.801, 3.08, 7.48], [6.063, 4.304, 5.534], [6.361, 7.222, 3.45], [3.402, 8.053, 0.936], [7.124, 9.433, 3.927], [4.291, 12.011, 3.714], [2.8, 0.409, 10.881], [9.363, 6.395, 1.216], [7.349, 3.971, 1.428], [4.1, 9.584, 9.238], [8.6, 2.19, 5.666], [11.681, 6.66, 1.368], [9.545, 3.207, 0.842], [2.335, 4.975, 2.849], [5.874, 5.088, 0.051], [12.321, 5.053, 3.157], [6.494, 8.692, 0.213], [4.596, 3.377, 11.395], [8.015, 5.577, 2.923], [8.596, 8.541, 1.111], [7.858, 0.526, 2.566], [9.314, 9.255, 3.181], [11.251, 10.458, 2.475], [10.849, 9.079, 8.411], [5.497, 6.447, 5.483], [5.391, 7.722, 8.976], [1.06, 10.006, 11.82], [8.218, 3.417, 10.413], [10.537, 11.536, 0.434], [7.178, 1.779, 11.676], [3.209, 1.704, 4.015], [9.443, 0.628, 4.232], [10.384, 5.686, 9.483], [11.808, 8.32, 11.952], [4.239, 10.998, 5.766], [0.844, 1.583, 11.065], [9.707, 9.343, 6.392], [0.276, 8.468, 2.668], [0.649, 6.327, 6.448], [11.712, 11.264, 8.899], [3.708, 12.06, 0.528], [1.018, 0.214, 7.776], [9.49, 5.021, 11.624], [5.057, 11.652, 8.869], [2.664, 2.816, 2.077], [2.511, 9.108, 2.761], [1.023, 9.612, 6.05], [8.954, 9.397, 9.758], [6.246, 11.22, 2.654], [9.866, 9.535, 11.88], [3.061, 9.152, 5.056], [0.518, 5.17, 12.23], [11.509, 1.55, 3.719], [10.014, 7.72, 4.808], [2.455, 5.999, 0.783], [7.051, 4.443, 8.781], [0.458, 11.977, 3.416], [0.787, 2.924, 0.628], [6.251, 11.39, 6.892], [10.236, 2.212, 7.301], [10.224, 11.465, 5.808], [6.264, 2.207, 2.399], [8.969, 0.935, 0.595], [6.51, 1.296, 6.194], [9.59, 5.716, 5.902], [6.78, 7.469, 7.161], [2.513, 11.375, 2.406], [10.218, 3.37, 9.266], [6.443, 12.157, 10.693], [11.972, 2.568, 5.782], [11.416, 3.18, 2.145], [8.568, 6.029, 7.955], [12.07, 7.044, 8.508], [2.942, 8.875, 11.128], [4.525, 1.929, 0.888], [5.302, 2.444, 4.484], [5.385, 7.015, 1.347]]}}, "run_times": ["melt and quenches on learned NEPs in LAMMPS, and an anneal on PET-MAD-S 1.6, 6 runs (117 to 123 atoms): 2,938 to 3,148 s each on 4 vCPUs (Intel Xeon).", "r²SCAN+rVV10 relaxation in VASP, 6 runs (117 to 123 atoms): 213 to 451 s each on 16 vCPUs (AMD EPYC, Intel Xeon).", "r²SCAN response to a field in VASP (117 atoms): 637 s on 16 vCPUs (Intel Xeon).", "r²SCAN+rVV10 force constants in VASP (117 atoms): 491 s on 16 vCPUs (AMD EPYC).", "r²SCAN+rVV10 elastic constants in VASP, 6 runs (117 to 123 atoms): 428 to 1,049 s each on 16 vCPUs (AMD EPYC, Intel Xeon).", "HSE06 levels in VASP, 4 runs (117 atoms): 42 to 73 s each on 16 vCPUs (AMD EPYC, Intel Xeon).", "r²SCAN optical spectrum in VASP, 4 runs (117 atoms): 199 to 237 s each on 16 vCPUs (AMD EPYC, Intel Xeon).", "r²SCAN response to a field in VASP, with no result, 3 runs: 33 to 46 s each on 16 vCPUs (AMD EPYC, Intel Xeon)."]}